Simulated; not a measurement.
{"formula": "Ti4CrFe3", "space_group": "P4/mmm", "property": "electric field gradients and quadrupole couplings", "method": {"name": "r²SCAN", "program": "dft", "known_error": "In our tests on 74 crystals, none a known magnet or with a U, 83 quadrupole couplings lay typically 10% from the measured ones, but small ones can be far off, and in four salts with nearly degenerate d orbitals Fe's Mössbauer splittings were mostly 1.6 to 3 times too large."}, "notes": ["The gradients are for atoms at rest. Vzz is the tensor's principal value of largest size. A coupling is the size of eQVzz/h, for the isotope's tabulated quadrupole moment Q (Stone, IAEA, INDC(NDS)-0833, 2021). A site's number counts its element's sites in the structure's order.", "The gradients are those of the magnetic state, whose order, uneven filling of the orbitals or slight distortion can give a site a gradient or an asymmetry that the structure's symmetry forbids. Where it makes a site's atoms differ, the largest is given. An NQR line leaves out the hyperfine field of that order, which would split it.", "The remaining notes are on the crystal's structure and ground state.", "r²SCAN puts the magnetic metals Cr, Fe and Co too low in energy beside many of their compounds, so one that has been made can seem unstable, most of all where that element is among its competing phases.", "r²SCAN can give a metal moments that are too large, or that the real one lacks, and can choose the wrong order."], "caution": "Some of these results are doubtful; see the notes after them.", "values": {"sites": {"Ti1": {"Vzz_1e21_V_per_m2": -0.05, "asymmetry": 0.0, "Vzz_axis": "along c", "isotope": "49Ti", "quadrupole_coupling_size_MHz": 0.322, "highest_NQR_line_MHz": 0.069}, "Ti2": {"Vzz_1e21_V_per_m2": 0.13, "asymmetry": 0.0, "Vzz_axis": "along c", "isotope": "49Ti", "quadrupole_coupling_size_MHz": 0.804, "highest_NQR_line_MHz": 0.172}, "Cr": {"Vzz_1e21_V_per_m2": 3.2, "asymmetry": 0.0, "isotope": "53Cr", "quadrupole_coupling_size_MHz": 11.6, "highest_NQR_line_MHz": 5.8}, "Fe1": {"Vzz_1e21_V_per_m2": -0.76, "asymmetry": 0.0}, "Fe2": {"Vzz_1e21_V_per_m2": -0.82, "asymmetry": 0.0}}}, "structure": {"cell": {"a": 2.956, "c": 12.007}, "sites": [["Ti", "2g", 0, 0, 0.1335], ["Ti", "2g", 0, 0, 0.3777], ["Cr", "1c", 0.5, 0.5, 0], ["Fe", "1d", 0.5, 0.5, 0.5], ["Fe", "2h", 0.5, 0.5, 0.2567]], "relaxed_in": "r²SCAN", "starting_structure": "a calculated one from the Alexandria database"}, "ground_state": {"method": "r²SCAN", "program": "dft", "energy_above_hull_meV_per_atom": 34, "magnetic_order": "antiferromagnetic"}, "notes_on_the_results": {"notes": ["At Ti1, a coarser mesh of k-points changes the gradient by 34%.", "At Ti2, a coarser mesh of k-points changes the gradient by 13%.", "At Cr, Fe1 and Fe2, a coarser mesh of k-points may change the gradient by up to a quarter, or by 0.04 × 10²¹ V/m² where it is small."]}, "run_times": {"this_property": ["r²SCAN single point with electric field gradients, 2 runs (16 atoms, spin-polarised): 39 s (400 k-points) and 51 s (900 k-points) on 16 vCPUs (AMD EPYC)."]}}